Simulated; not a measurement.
{"formula": "LiTi2O4", "space_group": "Fd-3m", "property": "sound speeds, the Debye temperature, and rough estimates of the thermal conductivity", "method": {"name": "Christoffel's equation for sound, starting from the crystal as relaxed in r²SCAN", "program": "dft", "run_in": "r²SCAN", "by_quantity": ["Debye temperature, longitudinal speed of sound, transverse speed of sound: r²SCAN, from the elastic constants"], "in_general": "The elastic constants, from strained cells in the ground state's own method, give the speeds and the Debye temperature. Cahill's model gives the conductivity of a glass, and Slack's formula a rough one for the crystal, with no scattering calculated and the anharmonicity guessed from Poisson's ratio. In our test on 51 measured crystals, with r²SCAN's elastic constants, Slack's was typically off by a factor of 2.6, either way. The ground state's own program gives the stresses. Our own scripts fit the elastic constants to them, and apply the published formulas.", "caveats": ["The ground state's runs didn't search the filling of the open d or f shell, so a state of lower energy, perhaps with a gap, may have been missed."]}, "structure": {"origin_choice": 2, "cell": {"a": 8.388}, "sites": [["Li", "8a", 0.125, 0.125, 0.125], ["Ti", "16d", 0.5, 0.5, 0.5], ["O", "32e", 0.2625, 0.2625, 0.2625]], "relaxed_in": "r²SCAN", "starting_structure": "a measured one from the Crystallography Open Database"}, "values": {"longitudinal_sound_speed_of_a_polycrystal_in_km/s": 7.97, "shear_sound_speed_of_a_polycrystal_in_km/s": 4.44, "Debye_mean_of_the_sound_speeds_in_km/s": 4.93, "highest_sound_speed_in_any_direction_in_km/s": 8.32, "lowest_sound_speed_in_any_direction_in_km/s": 3.83, "acoustic_impedance_of_a_polycrystal_in_MRayl": 29.9, "Debye_temperature_from_the_elastic_constants_in_K": 669, "least_lattice_thermal_conductivity_at_300_K_by_Cahill's_model_in_W/(m_K)": 1.45, "lattice_thermal_conductivity_at_300_K_by_Slack's_formula_in_W/(m_K)": null}, "notes_on_the_results": {"notes": ["Sound, from the elastic constants by the DFT code's r²SCAN: in a polycrystal 7.97 km/s lengthwise and 4.44 in shear, from a bulk modulus of 140 GPa, a shear modulus of 74.1 GPa and a density of 3.75 g/cm³. Its acoustic impedance is 29.9 MRayl.", "The three waves' speeds in km/s are 7.54, 4.91 and 4.91 along a. Over all directions they range from 3.83 to 8.32.", "Debye temperature: 669 K, from a mean speed of 4.93 km/s, which is over the single crystal's directions and weights the slowest waves most.", "Cahill's model gives 1.45 W/(m K) at 300 K for the conductivity that its lattice would have as a glass, which is roughly the least that it could have.", "In r²SCAN it is a metal, whose electrons carry and scatter heat, so Slack's estimate is left out."]}, "run_times": {"this_calculation": ["r²SCAN relaxation in a fixed cell for the elastic constants, 3 runs (14 atoms, 12×12×12 k-mesh, spin-polarised): from 39 s (2 steps) to 2.0 min (6 steps) on 16 vCPUs, summing to 4.6 min."]}}